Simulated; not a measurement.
{"formula": "Cs4SnBr6", "space_group": "R-3c", "property": "lattice thermal conductivity", "of": {"temperature_K": 600}, "method": {"name": "the phonons' Boltzmann equation with three-phonon, four-phonon and isotope scattering, and wave-like tunnelling between branches, on forces from r²SCAN+rVV10", "program": "The DFT code, phono3py 4.13 and FourPhonon 1.3, with our own scripts for the force constants", "known_error": "In our tests near 300 K, some in PBEsol, crystals that were too anharmonic for this method or had imaginary modes came out at 0.3 to 4 times the measured value."}, "notes": ["The crystal is taken as perfectly ordered, and any mixing of its elements on one kind of site, as in a solid solution, would usually lower the conductivity, and greatly if their masses differ widely.", "An element's sites are numbered in the order in which the structure lists them.", "Wavevectors q are in the reciprocal axes of the conventional cell.", "The values leave out spin–orbit coupling.", "The remaining notes are on the crystal's structure and ground state.", "The gap of a halide in r²SCAN+rVV10 is typically 25 to 35% too narrow, by our tests."], "caution": "Some of these results are doubtful; see the notes after them.", "values": {"conductivity_W_per_m_K": null}, "structure": {"cell": {"a": 13.548, "c": 17.217}, "sites": [["Cs", "6a", 0, 0, 0.25], ["Cs", "18e", 0.3761, 0, 0.25], ["Sn", "6b", 0, 0, 0], ["Br", "36f", 0.0288, 0.193, 0.3992]], "relaxed_in": "r²SCAN+rVV10", "starting_structure": "a calculated one from the Materials Cloud three-dimensional crystals database, as copied in the data set Massive Atomic Diversity"}, "ground_state": {"method": "r²SCAN+rVV10", "program": "dft", "energy_above_hull_meV_per_atom": 0, "magnetic_order": "none"}, "notes_on_the_results": {"notes": ["The conductivity isn't settled, since in displacements as large as thermal motion's at 600 K the cubic forces are 47.6% of the harmonic ones, and we trust force constants of the lattice at rest only up to 30%. The fitted force constants give no imaginary phonon.", "Its phonons' widths are on average 21.3% of their frequencies, counting none as over 100%, where we trust this perturbation theory only up to 8%. Without four-phonon scattering, whose calculated rates are unsure once they are so high, the mean width would be 12.3%. The solution itself came to 0.22 W/(m K), as a mean over directions. That and the figures below may be far off, and count as no values. In our tests, crystals that were too anharmonic mostly came out at 0.4 to 0.9 times their measured conductivities, but CuI at 4 times. The force constants were fitted to the forces in 64 randomly displaced supercells, with Born charges found by perturbation theory with r²SCAN.", "By direction, the solution came to 0.21 W/(m K) in the plane of a and b, and 0.25 along c.", "The heat capacity is 1.00 MJ/(m³ K). In displacements as large as classical thermal motion's, the cubic forces are 48% of the harmonic ones. The strongest bonds set that figure, which says little of a loosely held atom. Over all the modes, most of which carry little heat, the phonons' widths are on average 21.3% of their frequencies, and would be 12.3% without four-phonon scattering. Four-phonon collisions make 23% of the scattering of those that carry the heat.", "Half of the heat is carried by phonons below 20 cm⁻¹, and nine tenths below 69, in a spectrum that reaches 140. Half is carried by free paths of over 2.4 nm, in modes that hold 1.0% of the heat capacity. Half is carried by phonons that are faster than 1.1 km/s, and half by those that live longer than 1.9 ps. These medians follow whichever modes still carry the heat, so more scattering can raise them.", "By frequency, in steps of 20 cm⁻¹ from zero, the shares of the heat are 51, 29, 9, 3, 2 and 4%, with 2% above 120. By branch, counted from the lowest at each wavevector, the first 6 carry 20, 19, 20, 5, 8 and 2%, and the other 60 together 26%.", "These are the 8 modes with the largest shares of the heat on this mesh of 375 wavevectors, each with its number of equivalent wavevectors, its frequency, speed and lifetime, and their joint share: branch 3 at q = (1/5, 0, 0), ×6, 13 cm⁻¹, 2.2 km/s, 5.1 ps, 5.6%; branch 3 at q = (1/5, 0, 1/5), ×6, 17 cm⁻¹, 2.3 km/s, 3.9 ps, 3.7%; branch 3 at q = (0, 0, 1/5), ×2, 10 cm⁻¹, 2.6 km/s, 11 ps, 3.6%; branch 1 at q = (1/5, 0, 0), ×6, 7 cm⁻¹, 1.2 km/s, 9.1 ps, 3.1%; branch 2 at q = (1/5, 0, 0), ×6, 9 cm⁻¹, 1.5 km/s, 6.0 ps, 2.9%; branch 3 at q = (0, 1/5, 1/5), ×6, 17 cm⁻¹, 2.2 km/s, 2.9 ps, 2.5%; branch 1 at q = (1/5, 0, 1/5), ×6, 9 cm⁻¹, 1.3 km/s, 7.6 ps, 2.3%; branch 1 at q = (0, 1/5, 1/5), ×6, 9 cm⁻¹, 1.2 km/s, 8.2 ps, 2.1%. The modes nearest Γ also stand for the longer waves that the mesh misses, so their shares, and those of the lowest frequencies, depend on the mesh. The four-phonon rates are sampled at random, so the lifetime and share of a mode that is scattered mostly that way can be far off.", "It would be 10% higher without four-phonon scattering, the same with one isotope of each element, and the same by relaxation times. Tunnelling between modes gives 71% of it, or 0.16 W/(m K), which is left out of the shares of the heat above. Our own correction for the longest sound waves, which phono3py's mesh samples poorly, gives 4% of the conductivity. In grains of 100 nm, whose walls scatter every phonon, it is 0.22 W/(m K), or 100% as much. That includes 0.16 W/(m K) of tunnelling, which was calculated again with the walls' scattering added to the modes' widths. Of the heat in those grains, tunnelling aside, half is carried below 21 cm⁻¹ and nine tenths below 73, and the lowest three branches carry 57%. With tunnelling, the conductivity within such a grain is 0.20 W/(m K) along a, 0.20 along b and 0.24 along c. Tunnelling isn't calculated again for the mean values without four-phonon scattering and with one isotope of each element, but is held at 0.16 W/(m K).", "By the fitted force constants, the lowest optical mode at Γ is 19 cm⁻¹, with 67% of its kinetic energy on Cs (49% on Cs1 and 19% on Cs2) and 33% on Br; and the lowest mode of the waves that double the cell, at q = (1/2, 0, 1/2), is 19 cm⁻¹, with 57% of its kinetic energy on Cs (31% on Cs2 and 26% on Cs1) and 36% on Br. Under 40 cm⁻¹ the fit can be off by tens of cm⁻¹, and can hide a weak instability. A mode can be low because its atoms are heavy, so these shares needn't show which atom is held most loosely.", "At 600 K its phonons are strongly damped. Heat then also shifts their frequencies, which is left out, and can change the value by a third or more.", "A separate calculation of its harmonic spectrum, by frozen waves, found no imaginary mode at its own wavevectors."]}, "run_times": {"this_property": ["Drawing of randomly displaced supercells: 2 s on 4 vCPUs (AMD EPYC).", "r²SCAN+rVV10 single point, 68 runs: from 8 s (66 atoms, 1 k-point) to 45 s (110 atoms, 4 k-points) on 16 vCPUs (AMD EPYC), summing to 21 min.", "r²SCAN DFPT permittivity and Born charges with their ground state (22 atoms, 3×3×3 k-mesh, further k-points of its own for the field's response): 28 s on 16 vCPUs (AMD EPYC).", "phono3py and FourPhonon, phonon Boltzmann transport with three-phonon scattering and randomly sampled four-phonon processes, after a fit of force constants to given forces (22 atoms, 375 three-phonon q-points): 4.9 min on 16 vCPUs (AMD EPYC).", "Together these used 6.9 vCPU-hours."]}}